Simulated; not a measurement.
{"title": "HCl breaking the Si–Ge back bond of (*Ge)₂(*GeCl)SiCl, on Si(100)-(2×1), with one Cl on each dimer atom", "sort": "cleavage of a back bond", "process": "chemical etching, by neutral molecules or atoms in a vacuum, with no ions, light or solvent", "equation": "(*Ge)₂(*GeCl)SiCl + HCl(g) → (*Ge)(*GeCl)SiCl₂ + *GeH", "notation": "A star marks an atom that is bound to the rest of the solid, a dot a dangling bond, and (g) one molecule or atom in the gas.", "surface": "Si(100)-(2×1), with one Cl on each dimer atom. Ge took the place of three of the Si atoms that bind the reacting atom to the solid.", "molecules": ["HCl, hydrogen chloride"], "series": [{"series": "A molecule breaks one of a surface atom's bonds (the proton's relay: none; the surface: Si(100)-(2×1), with one Cl on each dimer atom; the site: 1; the bond: to *Ge (a back bond); the atom's end groups: Cl; the atom's bonds to the solid: 3; the atom's replaced neighbours: 3 Ge)", "what_changes": "the etchant", "here": "HCl"}, {"series": "A molecule breaks one of a surface atom's bonds (the etchant: HCl; the proton's relay: none; the surface: Si(100)-(2×1), with one Cl on each dimer atom; the site: 1; the atom's end groups: Cl; the atom's bonds to the solid: 3; the atom's replaced neighbours: 3 Ge; the kind of bond: one to the solid)", "what_changes": "the bond", "here": "to *Ge (a back bond)"}, {"series": "A molecule breaks one of a surface atom's bonds (the etchant: HCl; the proton's relay: none; the surface: Si(100)-(2×1), with one Cl on each dimer atom; the site: 1; the atom's end groups: Cl; the atom's bonds to the solid: 3; the kind of bond: one to the solid)", "what_changes": "the atom's replaced neighbours, and where an atom has unlike bonds the one that breaks", "here": "3 Ge, bond to *Ge (a back bond)"}, {"series": "A molecule breaks one of a surface atom's bonds (the etchant: HCl; the proton's relay: none; the surface: Si(100)-(2×1), with one Cl on each dimer atom; the site: 1; the atom's end groups at first: Cl; the atom's replaced neighbours: 3 Ge; the kind of bond: one to the solid; the earlier steps' gas: Cl₂)", "what_changes": "the number of earlier steps on that atom, and where an atom has unlike bonds the one that breaks", "here": "0, (*Ge)₂(*GeCl)SiCl, bond to *Ge (a back bond)"}, {"series": "A molecule breaks one of a surface atom's bonds (the etchant: HX; the proton's relay: none; the surface: Si(100)-(2×1), with one X on each dimer atom; the site: 1; the bond: to *Ge (a back bond); the atom's end groups: X; the atom's bonds to the solid: 3; the atom's replaced neighbours: 3 Ge)", "what_changes": "the halogen X", "here": "Cl"}], "method": {"slab": "The slab was cut from the bulk crystal, with 7 atomic layers and an H-capped back. The lowest 2 layers and their H are held. For this record DFT relaxed all but the 32 held atoms of the slab's 80 (Ge₃Si₅₃H₁₆Cl₈), in a periodic cell of 10.87 by 10.87 Å at 90° (1.18 nm²) that is 27.5 Å high. The cell's sides and the held atoms' places were set beforehand, with our DFT code, another plane-wave PAW code.", "dft": "Plane-wave PAW DFT in VASP 6.6.1, with a cutoff of 500 eV, a 2×2 mesh of k-points shifted from Γ by 0.5 and 0.5 of a step, Gaussian smearing of 0.01 eV and a dipole correction. Each gas is one molecule in a box, at the same cutoff. The PAW datasets are VASP's Cl_h, Ge_GW, Ge_d, H_GW and Si, whose projectors are applied in real space on slabs. Of an element's two, the one with the d shell as valence is for its atoms in the bonds that the search named, those that leave, those bound to N, O or F before the step, and a gas's. Structures were converged on r²SCAN+rVV10's own forces, to 0.03 eV/Å unless a doubt says otherwise, by our optimiser, in which a learned potential only chooses the next point. Each energy is then a single point from a fresh start, with its total moment held at a whole number. Where a closed shell on a slab had orbitals that polarise easily, or a narrow gap, a start with opposed moments was tried too, and a triplet if that won, if the gap was narrow or, in r²SCAN+rVV10, if one atom had filled and empty levels close together. A molecule with a small gap was tried at other total moments. Other methods began from r²SCAN+rVV10's moments, and on a slab kept an open shell's total. The lowest state is given, and that search can miss a lower one. The values in HSE06-D3(BJ), rev-vdW-DF2 and RPBE are such single points on r²SCAN+rVV10's structures, and not those methods' own minima or saddles. RPBE has no dispersion term, so can put a state that dispersion binds, as it does a large adsorbed molecule, far too high. Short launches in RPBE start each run, seed its spins, and print the charges of r²SCAN+rVV10's orbitals, which they then hold still. Their energies and forces, of which VASP can warn, aren't used. HSE06's exact exchange is on VASP's coarser grid (PRECFOCK = Fast), which by an estimate puts about 1% of such cases off by 0.02 to 0.05 eV, or over 10% of a small value.", "search": "Paths were searched with the potential PET-MAD (PET-MAD-S 1.6, learned from r²SCAN without spin), with D3(BJ) added. From 2 choices of reacting atoms it relaxed 96 poses with the bonds half made, tried to climb from 2 of them to saddles, and drove the bonds from 10 other starts, and found 12 paths, repeats included. 4 of the lowest paths were then tried in DFT. The record gives one that runs downhill from the gas if there is one, and otherwise the lowest, preferring those without side reactions. Each saddle has a negative curvature in DFT, and was followed down on both sides. A lower path, or another reaction altogether, may exist. Any barrier between the gas and the path's start wasn't searched for in DFT. Beside those counts, a second search from 22 new starts, with another learned potential, offered DFT two further paths. The lowest product was also sought by a second search, from new starts.", "zero_point_terms": "They are harmonic, from the vibrations of 10 atoms at and around the reacting bonds, with all the others held. DFT's are from central differences of 0.03 Å, which soften the turning of an X–H, so that a free H₂'s or HF's reads up to about 200i cm⁻¹. "}, "known_errors": ["Where 17 saddles from the same search were set against experiments, mostly for small molecules on silicon and metals, r²SCAN+rVV10's energy from the gas was off by 0.38 eV on average (70% of their mean size), and too low in 16. Against seven measured activation energies of eliminations from silanes, halodisilanes and germanes in the gas, r²SCAN+rVV10 with zero-point terms was off by 0.18 eV on average (8%), and missed our mark on the changes between like reactions (0.28 eV off, or about 100% of their mean size). On those molecules ωB97M-V (7%) and CCSD(T) (5%) met our marks. The highest step of one atom's removal didn't predict the measured activation energies of eight whole etches of Si and SiO₂, and missed our mark. Three of those, all by halogens or their atoms, had a stage for which no path to a stable product was found, and the other five were off by 0.8 eV on average (about 80%). These checks, and any counts of repeated searches, are from calculations in our DFT code, another code. The quickest 26 of 28 steps that were searched afresh in both codes had the same sort of outcome, though in one a search found only a part of the path. Their r²SCAN+rVV10 barriers and other energies differed by a mean 0.018 eV (under 2%), and by at most 0.05 eV but for two reaction energies (0.13 and 0.28 eV), whose searches probably found different products. The other 2 weren't compared.", "In a random 44 steps with a whole barrier, a harder search from another seed moved that by a mean 0.04 eV (3%), and lowered no highest saddle by over 0.05 eV, but in two it found only a barrier 0.3 or 0.5 eV (5 or 48%) higher. Of eight with a partial or stray path, it lowered one by 1.05 eV (75% of those barriers' mean). Of 11 with no barrier, it gave a saddle in one. ", "Energies are electronic ones, extrapolated to no smearing, with no zero-point, thermal or entropy terms and no spin–orbit coupling. They hold for this slab and coverage, and the slab's size wasn't varied for this case."], "doubts": ["Some of these results are doubtful; see the notes after them."], "reacting_bonds": {"mechanism_searched": "The reacting Si atom gains Cl, and the Ge atom from which it parts gains H.", "site_and_mechanism": "directly", "bonds_to_form": ["Si49–Cl81", "Ge41–H82"], "bonds_to_break": ["Cl81–H82", "Si49–Ge41"]}, "outcome": "One saddle was found on the path.", "values": [{"quantity": "barrier", "definition": "The energy of the saddle less that of the adsorbed complex. The path itself starts 0.44 eV above the latter, and no barrier between those two was calculated.", "eV": {"r²SCAN+rVV10": 1.75, "HSE06-D3(BJ)": 1.8, "rev-vdW-DF2": 1.59, "RPBE": 2.29}, "agreement": "The slab's 3 methods with dispersion span 0.21 eV, or 12% of r²SCAN+rVV10's value.", "zero_point_term_to_add_eV": {"r²SCAN+rVV10": -0.06}}, {"quantity": "saddle's energy from the gas", "definition": "The energy of the saddle less that of the reactants apart. It's negative where the saddle lies below the gas's level.", "eV": {"r²SCAN+rVV10": 1.56, "HSE06-D3(BJ)": 1.62, "rev-vdW-DF2": 1.42, "RPBE": 2.34}, "agreement": "The slab's 3 methods with dispersion agree on the sign, and span 0.20 eV, or 13% of r²SCAN+rVV10's value. RPBE, without dispersion, has the same sign as r²SCAN+rVV10.", "zero_point_term_to_add_eV": {"r²SCAN+rVV10": -0.03}}, {"quantity": "reverse barrier", "definition": "The energy of the saddle less that of the path's end.", "eV": {"r²SCAN+rVV10": 1.34, "HSE06-D3(BJ)": 1.32, "rev-vdW-DF2": 1.2, "RPBE": 1.32}, "agreement": "The slab's 3 methods with dispersion span 0.14 eV, or 10% of r²SCAN+rVV10's value.", "zero_point_term_to_add_eV": {"r²SCAN+rVV10": -0.08}}, {"quantity": "largest rise", "definition": "Each method's own largest rise from one state to a later one, between the reactants and the products, among the states that it calculated. In r²SCAN+rVV10 it's from the adsorbed complex to the saddle.", "eV": {"r²SCAN+rVV10": 1.75, "HSE06-D3(BJ)": 1.8, "rev-vdW-DF2": 1.59, "RPBE": 2.34}, "agreement": "The slab's 3 methods with dispersion span 0.21 eV, or 12% of r²SCAN+rVV10's value.", "zero_point_term_to_add_eV": {"r²SCAN+rVV10": -0.06}}, {"quantity": "adsorption energy", "definition": "The energy of the adsorbed complex less that of the reactants apart. It's negative where the gas binds, before it reacts. Only places near the reacting sites were searched.", "eV": {"r²SCAN+rVV10": -0.19, "HSE06-D3(BJ)": -0.19, "rev-vdW-DF2": -0.17, "RPBE": 0.05}, "agreement": "The slab's 3 methods with dispersion agree on the sign, and span 0.02 eV, or 11% of r²SCAN+rVV10's value. RPBE, without dispersion, has the opposite sign to r²SCAN+rVV10.", "zero_point_term_to_add_eV": {"r²SCAN+rVV10": 0.03}}, {"quantity": "reaction energy", "definition": "The energy of the path's end less that of the reactants apart. It's negative where the step releases energy. The product is the minimum in which this path ends, and may not be the lowest.", "eV": {"r²SCAN+rVV10": 0.22, "HSE06-D3(BJ)": 0.29, "rev-vdW-DF2": 0.22, "RPBE": 1.01}, "agreement": "The slab's 3 methods with dispersion agree on the sign, and span 0.07 eV, or 32% of r²SCAN+rVV10's value. RPBE, without dispersion, has the same sign as r²SCAN+rVV10.", "zero_point_term_to_add_eV": {"r²SCAN+rVV10": 0.05}}], "rate_constants": {"about": "log₁₀ of rates in s⁻¹ over one saddle at one site, by harmonic transition-state theory. Each takes its method's energies, and r²SCAN+rVV10's quantum vibrations of the atoms that the zero-point terms cover, with those under 50 cm⁻¹ raised to that. The spread is that of the methods with dispersion. It isn't the whole error, since tunnelling, other paths, anharmonic motion and the other atoms' entropy are left out. None is given where a barrier is too low for the theory, or from a molecule that the method binds by under 3kT. They haven't been checked against measurements, and aren't rates of growth or etching.", "tables": [{"of": "From the gas over the saddle. It's for a free site and an ideal gas at 1 Torr, and holds while adsorbed molecules mostly desorb again. None is given where they would mostly fill the site.", "rates": [{"celsius": 25, "log10_per_second": {"r²SCAN+rVV10": -23.0, "HSE06-D3(BJ)": -24.0, "rev-vdW-DF2": -20.7, "RPBE": -36.2}, "spread_in_decades": 3.3}, {"celsius": 250, "log10_per_second": {"r²SCAN+rVV10": -11.9, "HSE06-D3(BJ)": -12.5, "rev-vdW-DF2": -10.6, "RPBE": -19.4}, "spread_in_decades": 1.9}, {"celsius": 600, "log10_per_second": {"r²SCAN+rVV10": -5.9, "HSE06-D3(BJ)": -6.2, "rev-vdW-DF2": -5.1, "RPBE": -10.4}, "spread_in_decades": 1.1}]}, {"of": "From the adsorbed complex over the saddle. The molecule can desorb instead, so this doesn't rank gases by how readily they react.", "rates": [{"celsius": 25, "log10_per_second": {"r²SCAN+rVV10": -17.0, "HSE06-D3(BJ)": -18.0, "rev-vdW-DF2": -14.5, "RPBE": null}, "spread_in_decades": 3.5}, {"celsius": 250, "log10_per_second": {"r²SCAN+rVV10": -4.9, "HSE06-D3(BJ)": -5.5, "rev-vdW-DF2": -3.4, "RPBE": null}, "spread_in_decades": 2.1}]}, {"of": "Backwards from the path's end over the saddle.", "rates": [{"celsius": 25, "log10_per_second": {"r²SCAN+rVV10": -8.4, "HSE06-D3(BJ)": -8.2, "rev-vdW-DF2": -6.1, "RPBE": -8.2}, "spread_in_decades": 2.3}, {"celsius": 250, "log10_per_second": {"r²SCAN+rVV10": 0.9, "HSE06-D3(BJ)": 1.1, "rev-vdW-DF2": 2.3, "RPBE": 1.1}, "spread_in_decades": 1.4}, {"celsius": 600, "log10_per_second": {"r²SCAN+rVV10": 5.9, "HSE06-D3(BJ)": 6.0, "rev-vdW-DF2": 6.7, "RPBE": 6.0}, "spread_in_decades": 0.8}]}]}, "notes": ["A separate search over sites and conformers found no product of this equation alone that lies more than 0.05 eV below this path's."], "states": {"about": "All of these are r²SCAN+rVV10's, unless a key names another method. An atom's number is its place in the cell, and a bonded neighbour is any atom within about 1.3 times the sum of the covalent radii, which at a saddle can be a mere contact. Energies count from the surface before the step, with any arriving gas far away. An imaginary wavenumber is from DFT's curvature along a direction that the optimiser's model gave, so its size is roughly a lower limit. Stiff vibrations are the harmonic ones above 1300 cm⁻¹, of the atoms around the reacting bonds alone. A slab's gap and edges are those of the whole thin slab at its k-points, surface states and underside included, so they aren't the material's own. Those points omit Γ, so they can overstate even the slab's gap, and serve only to compare states. Where a molecule has no bound empty level, its LUMO is a state of its box. The dipole is the whole cell's, and is positive where its positive end is on top. Bader's charges are left out where their basins were doubtful, and on a slab with covalent bonds between like atoms, where their signs can mislead. Hirshfeld's are on another scale, and are usually several times smaller. ", "in_order": [{"state": "the surface before the step", "is": "a minimum", "lengths_Å": {"Si49–Ge41": 2.38}, "bonded_neighbours_Å": {"Ge41": "Si49 2.38, Si50 2.39, Si37 2.40, Si34 2.40", "Si49": "Cl73 2.05, Ge41 2.38, Ge48 2.38, Ge52 2.46"}, "hirshfeld_charges_e": {"Ge41": -0.03, "Si49": 0.11}, "gap_eV": {"r²SCAN+rVV10": 1.52, "HSE06-D3(BJ)": 1.95}, "band_edges_from_the_vacuum_eV": {"r²SCAN+rVV10": {"highest_filled": -6.22, "lowest_empty": -4.7}, "HSE06-D3(BJ)": {"highest_filled": -6.55, "lowest_empty": -4.6}}, "dipole_e_Å": -0.69}, {"state": "the arriving gas", "is": "a molecule of HCl", "lengths_Å": {"Cl81–H82": 1.28}, "stiff_vibrations_per_cm": [2979], "bonded_neighbours_Å": {"Cl81": "H82 1.28", "H82": "Cl81 1.28"}, "hirshfeld_charges_e": {"Cl81": -0.11, "H82": 0.11}, "homo_lumo_gap_eV": {"r²SCAN+rVV10": 7.79, "HSE06-D3(BJ)": 8.3}}, {"state": "the adsorbed complex", "is": "a minimum off the path, the lowest that was found with the gas whole, which may lie at another site", "energy_eV": -0.19, "lengths_Å": {"Cl81–H82": 1.28, "H82–Cl76": 2.53, "Cl81–Cl80": 3.67}, "stiff_vibrations_per_cm": [2881], "bonded_neighbours_Å": {"Cl76": "Ge52 2.18", "Cl80": "Si56 2.05", "Cl81": "H82 1.28", "H82": "Cl81 1.28"}, "hirshfeld_charges_e": {"Cl76": -0.12, "Cl80": -0.08, "Cl81": -0.12, "H82": 0.06}, "gap_eV": {"r²SCAN+rVV10": 1.52, "HSE06-D3(BJ)": 1.95}, "dipole_e_Å": -0.88}, {"state": "the path's start", "is": "a minimum", "energy_eV": 0.25, "lengths_Å": {"Si49–Cl81": 3.92, "Ge41–H82": 3.39, "Cl81–H82": 1.3, "Si49–Ge41": 2.4}}, {"state": "the saddle", "is": "a saddle", "energy_eV": 1.56, "lengths_Å": {"Si49–Cl81": 2.89, "Ge41–H82": 1.76, "Cl81–H82": 1.82, "Si49–Ge41": 2.78}, "angles_deg": {"H82–Cl81–Si49": 34, "Ge41–Si49–Cl81": 73, "Cl81–H82–Ge41": 143, "Si49–Ge41–H82": 37}, "imaginary_wavenumber_per_cm": 457, "bonded_neighbours_Å": {"Ge41": "H82 1.76, Si50 2.38, Si37 2.39, Si34 2.42, Si49 2.78", "Si49": "H82 1.72, Cl73 2.04, Ge48 2.39, Ge52 2.43, Ge41 2.78", "Cl81": "Si54 2.72", "H82": "Si49 1.72, Ge41 1.76"}, "hirshfeld_charges_e": {"Ge41": 0.05, "Si49": 0.16, "Cl81": -0.15, "H82": -0.04}, "gap_eV": {"r²SCAN+rVV10": 1.51, "HSE06-D3(BJ)": 1.95}, "dipole_e_Å": -0.74, "other_bonds_since_the_reactants": "Si54–Cl81 formed"}, {"state": "the path's end", "is": "a minimum", "energy_eV": 0.22, "lengths_Å": {"Si49–Cl81": 2.05, "Ge41–H82": 1.54, "Cl81–H82": 2.62, "Si49–Ge41": 3.53}, "stiff_vibrations_per_cm": [1993], "bonded_neighbours_Å": {"Ge41": "H82 1.54, Si37 2.37, Si34 2.37, Si50 2.39", "Si49": "Cl81 2.05, Cl73 2.07, Ge52 2.46, Ge48 2.46", "Cl81": "Si49 2.05", "H82": "Ge41 1.54"}, "hirshfeld_charges_e": {"Ge41": 0.03, "Si49": 0.19, "Cl81": -0.07, "H82": -0.09}, "gap_eV": {"r²SCAN+rVV10": 1.59, "HSE06-D3(BJ)": 2.03}, "dipole_e_Å": -0.69}]}, "structures": {"about": "Positions in Å of the reacting groups and the atoms that hold them, with the vacuum along +z. The minima and saddles are r²SCAN+rVV10's. The slab is periodic in its plane, so two bonded atoms may be printed a cell apart.", "the path's start": "Si34 2.70 8.18 12.54; Si37 5.43 5.45 12.27; Ge41 4.15 6.76 13.87; Ge48 1.40 4.03 13.72; Si49 3.24 4.85 14.98; Si50 6.09 7.63 15.01; Ge52 5.00 3.16 14.90; Si54 -0.60 8.68 14.96; Cl73 2.74 4.98 17.00; Cl81 2.76 8.34 16.70; H82 2.66 7.06 16.90", "the saddle": "Si34 2.66 8.20 12.47; Si37 5.46 5.37 12.23; Ge41 4.25 6.82 13.68; Ge48 1.41 3.98 13.77; Si49 3.23 4.69 15.14; Si50 6.04 7.69 15.00; Ge52 5.07 3.13 14.90; Si54 -0.57 8.74 15.04; Cl73 3.06 4.77 17.17; Cl81 1.38 6.89 15.49; H82 2.99 6.36 14.82", "the path's end": "Si34 2.69 8.22 12.38; Si37 5.48 5.43 12.18; Ge41 4.19 6.84 13.59; Ge48 1.38 3.94 13.94; Si49 3.00 4.33 15.76; Si50 5.96 7.66 14.96; Ge52 5.03 3.17 15.01; Si54 -0.51 8.63 14.90; Cl73 2.62 3.01 17.31; Cl81 2.91 6.11 16.77; H82 3.27 5.75 14.20"}, "notes_on_the_results": {"doubts": ["The path's start lies 0.44 eV above the adsorbed complex. No path up to it was converged, so a higher saddle may lie there."]}, "run_times": ["r²SCAN+rVV10 relaxation in VASP, with the learned potential PET-MAD choosing the steps (80 atoms): 638 s on 16 vCPUs (Intel Xeon).", "r²SCAN+rVV10 single point in VASP, after a rough start in RPBE, 10 runs (80 to 82 atoms): 252 to 449 s each on 32 vCPUs (AMD EPYC, Intel Xeon).", "search for the step's paths with the learned potential PET-MAD and D3(BJ) (82 atoms): 1,582 s on 16 vCPUs (AMD EPYC).", "starts for a second search with the learned potential PET-MAD and D3(BJ) (82 atoms): 178 s on 8 vCPUs (Intel Xeon).", "searches for saddles and their ends with a learned potential, and not DFT (82 atoms): 47 s on one shared H100.", "single points on a second search's paths with the learned potential PET-MAD and D3(BJ) (82 atoms): 42 s on 4 vCPUs (AMD EPYC).", "r²SCAN+rVV10 relaxation in VASP, with the learned potential PET-MAD choosing the steps, 6 runs (80 to 82 atoms): 334 to 986 s each on 32 vCPUs (AMD EPYC, Intel Xeon).", "r²SCAN+rVV10 relaxation of a molecule in VASP, with the learned potential PET-MAD choosing the steps (2 atoms): 57 s on 8 vCPUs (AMD EPYC).", "r²SCAN+rVV10 single point of a molecule in VASP, after a rough start in RPBE (2 atoms): 91 s on 8 vCPUs (AMD EPYC).", "r²SCAN+rVV10 search for saddles and their ends in VASP, with the learned potential PET-MAD choosing the steps (82 atoms): 5,763 s on 32 vCPUs (Intel Xeon).", "search for the lowest product with the learned potential PET-MAD and D3(BJ) (82 atoms): 148 s on 16 vCPUs (AMD EPYC).", "first guesses at the step's saddles with the learned potential PET-MAD and D3(BJ) (82 atoms): 237 s on 16 vCPUs (AMD EPYC).", "relaxations with a learned potential, and not DFT (82 atoms): 32 s on one shared H100.", "checks of the proposed structures with the learned potential PET-MAD and D3(BJ) (82 atoms): 22 s on 8 vCPUs (AMD EPYC).", "rev-vdW-DF2 single point of a molecule in VASP, after a rough start in RPBE (2 atoms): 48 s on 8 vCPUs (AMD EPYC).", "RPBE single point of a molecule in VASP, after a rough start in RPBE (2 atoms): 26 s on 8 vCPUs (AMD EPYC).", "HSE06-D3(BJ) single point of a molecule in VASP, after a rough start in RPBE (2 atoms): 37 s on 8 vCPUs (AMD EPYC).", "rev-vdW-DF2 single point in VASP, after a rough start in RPBE, 4 runs (80 to 82 atoms): 381 to 477 s each on 16 vCPUs (AMD EPYC).", "RPBE single point in VASP, after a rough start in RPBE, 4 runs (80 to 82 atoms): 198 to 271 s each on 16 vCPUs (AMD EPYC).", "HSE06-D3(BJ) single point in VASP, after a rough start in RPBE, 4 runs (80 to 82 atoms): 798 to 4,432 s each on 32 vCPUs (AMD EPYC, Intel Xeon).", "r²SCAN+rVV10 force constants by finite differences in VASP, 4 runs (80 to 82 atoms): 5,034 to 8,782 s each on 32 vCPUs (AMD EPYC).", "r²SCAN+rVV10 force constants by finite differences in VASP (2 atoms): 359 s on 8 vCPUs (AMD EPYC)."]}